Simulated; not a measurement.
{"formula": "MgPdPtCu", "space_group": "Pmmm", "property": "plasma frequency and Fermi velocity", "method": {"name": "r²SCAN", "program": "The DFT code and BoltzTraP2 26.3.1", "known_error": "In our tests on 28 metals, its plasma frequencies missed the measured ones by 13% in the median and were mostly too high, most of all in the magnets Fe and FeSn, at 1.7 and 2.6 times the measured."}, "notes": ["BoltzTraP2 interpolated the bands from 1386 irreducible k-points. The sums over the Fermi surface are at 300 K, without spin–orbit coupling. The plasma frequency is Drude's, unscreened. All electrons are taken to have one mean free path λ, which isn't calculated. Correlations that make electrons heavier are left out."], "values": {"plasma_frequency_eV": 6.45, "rms_fermi_velocity_1e5_m_per_s": 8.12, "resistivity_times_mean_free_path_1e-16_ohm_m2": 10.3, "lowest_plasma_frequency_eV": 6.12, "highest_plasma_frequency_eV": 6.79, "resistivity_times_mean_free_path_along_best_axis_1e-16_ohm_m2": 9.76, "resistivity_times_mean_free_path_along_worst_axis_1e-16_ohm_m2": 10.8}, "structure": {"cell": {"a": 3.507, "b": 4.013, "c": 4.062}, "sites": [["Mg", "1a", 0, 0, 0], ["Pd", "1f", 0.5, 0.5, 0], ["Pt", "1d", 0.5, 0, 0.5], ["Cu", "1g", 0, 0.5, 0.5]], "relaxed_in": "r²SCAN", "starting_structure": "a calculated one from the Alexandria database"}, "ground_state": {"method": "r²SCAN", "program": "dft", "energy_above_hull_meV_per_atom": 13, "magnetic_order": "none"}, "notes_on_the_results": {"notes": ["The plasma frequency is 6.79 eV along a, 6.43 along b and 6.12 along c, with a root mean square of 6.45. On their own k-mesh, these sums have 0.35 states per eV and atom at the Fermi level.", "The resistivity times λ is 9.76 × 10⁻¹⁶ Ω m² along a, 10.2 along b and 10.8 along c, with a harmonic mean of 10.3."]}, "run_times": {"this_property": ["r²SCAN single point with band energies, 4 runs (4 atoms, 784 k-points): from 8 s (bands at 567 k-points) to 16 s (bands at 320 k-points) on 4 vCPUs (AMD EPYC), summing to 49 s.", "r²SCAN single point with band energies (4 atoms, 784 k-points, bands at 1,386 k-points): 10 s on 16 vCPUs (AMD EPYC).", "BoltzTraP2, band interpolation and Boltzmann transport, 3 runs (4 atoms): from 8 s (5 bands, 567 irreducible k-points) to 17 s (6 bands, 1,386 irreducible k-points) on 4 vCPUs (Intel Xeon), summing to 35 s.", "Together these used 8.3 vCPU-minutes."]}}